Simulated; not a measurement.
{"material": "amorphous As₁₉Te₈₁", "nominal_atomic_percent": {"As": 19.0, "Te": 81.0}, "how_its_cells_were_made": "A learned potential (a NEP) cooled 6 melts of about 100 atoms (starting temperature 1200 K) at 0.7 to 2.1 K/ps, under 0.3 GPa, and another, PET-MAD, annealed them. VASP, in r²SCAN+rVV10 without spin, then relaxed each glass's atoms and volume at 0 K. The melts were cooled under a load, which was chosen to bring six trial glasses near their measured densities. So fast a quench leaves more disorder than a real glass has, and the composition may really crystallise or unmix.", "cell": "Number 2 of 6. One cell's values scatter about the glass's.", "atoms_in_the_cell": {"As": 18, "Te": 79}, "structure": {"method": "A learned potential's quench, last relaxed in r²SCAN+rVV10 by our DFT code.", "cubic_cell_side_angstrom": 14.997, "positions_angstrom": {"As": [[14.01, 2.74, 11.82], [0.28, 7.66, 10.83], [8.88, 1.63, 13.44], [11.96, 9.38, 4.18], [8.31, 10.57, 12.17], [6.88, 0.09, 5.61], [13.07, 7.18, 3.72], [0.01, 8.34, 2.59], [3.7, 13.19, 13.55], [6.25, 14.78, 0.57], [1.43, 0.39, 2.61], [6.67, 5.0, 14.31], [8.7, 10.31, 9.69], [9.62, 1.89, 3.41], [2.52, 14.36, 7.71], [4.84, 13.64, 2.28], [4.26, 0.49, 14.31], [12.08, 1.16, 11.37]], "Te": [[5.53, 1.38, 12.18], [3.95, 7.55, 2.14], [9.43, 14.82, 6.18], [0.64, 1.44, 13.51], [6.7, 8.74, 0.88], [14.99, 5.63, 9.16], [5.74, 1.16, 7.9], [11.86, 3.19, 3.94], [14.53, 0.03, 6.34], [14.02, 10.28, 5.54], [1.62, 6.3, 3.6], [6.99, 12.74, 3.49], [14.73, 13.14, 14.15], [2.86, 6.01, 13.56], [14.66, 10.28, 13.79], [8.59, 8.03, 12.85], [7.94, 2.27, 9.84], [8.07, 2.86, 5.24], [8.81, 6.97, 5.82], [3.65, 5.13, 9.47], [6.2, 2.26, 1.94], [7.8, 4.49, 8.17], [5.64, 7.17, 13.17], [9.72, 12.02, 6.14], [2.73, 8.51, 10.02], [1.06, 4.0, 2.06], [6.07, 12.51, 6.25], [6.2, 10.0, 8.93], [4.37, 4.15, 0.41], [2.18, 8.87, 5.63], [6.25, 6.1, 9.8], [13.58, 0.96, 1.91], [4.57, 3.55, 5.54], [5.77, 10.9, 11.68], [13.15, 3.93, 13.98], [5.74, 11.91, 14.58], [0.62, 13.2, 3.92], [9.73, 7.9, 9.9], [5.42, 6.17, 4.82], [12.26, 14.06, 3.38], [13.79, 9.31, 9.44], [0.92, 12.41, 8.58], [11.33, 2.79, 7.96], [9.97, 13.66, 1.8], [9.45, 3.78, 11.75], [11.3, 0.72, 13.85], [1.99, 3.53, 6.4], [7.89, 6.19, 1.38], [2.07, 1.38, 9.44], [7.04, 9.0, 5.05], [8.71, 9.41, 2.81], [3.02, 3.71, 11.78], [10.65, 12.36, 14.49], [4.88, 13.71, 8.9], [11.97, 6.61, 1.39], [14.05, 2.07, 8.29], [2.4, 8.76, 0.14], [12.88, 10.53, 1.97], [12.56, 9.87, 12.08], [13.13, 13.79, 10.95], [11.97, 4.82, 10.29], [4.05, 0.79, 3.59], [14.56, 7.17, 0.3], [3.74, 10.25, 3.67], [14.57, 7.65, 7.05], [10.55, 12.88, 10.15], [0.35, 2.21, 4.37], [12.46, 6.34, 12.69], [2.1, 12.82, 0.64], [2.35, 11.18, 10.63], [10.82, 9.6, 0.33], [3.19, 12.62, 5.17], [8.89, 3.22, 1.21], [1.23, 14.61, 11.48], [7.79, 14.66, 12.07], [4.21, 7.45, 6.97], [10.66, 8.42, 7.22], [11.47, 4.85, 6.11], [11.89, 12.21, 7.78]]}}, "density": {"method": "The volume that VASP's r²SCAN+rVV10 gave after the learned potential's quench.", "known_error": "It was about 4% under the measured density in 32 chalcogenide glasses and films.", "g_per_cm3": 5.63}, "thermal_conductivity": {"method": "Calculated by the harmonic theory of Allen and Feldman, in r²SCAN+rVV10 without spin, by our plane-wave PAW DFT code. That relaxed the cell's atoms again at its volume, to 0.003 eV/Å, and found its force constants by perturbation theory, at 300 eV and Γ. They were interpolated to 4×4×4 wavevectors. The long-ranged forces of the Born charges are left out in this cell, where the filled and empty levels at that k-point, which may be a defect's, lie within 0.5 eV, and the levels there are smeared by 0.05 eV. A mode's diffusivity sums its couplings to the others by the heat flux, and we gave that sum's delta function a Gaussian's standard deviation of 0.27 meV, which is four spacings of the lower half of the modes. The modes have Bose–Einstein statistics, and the structure is frozen at every temperature. Anharmonicity, the long free paths of sound waves, any electrons' heat and a film's interfaces are left out.", "known_error": "It usually reads low, and it failed its check on changes. For about 35 chalcogenide glasses and films at room temperature, it gave a median of about 0.75 of the measured value, and 0.6 to 1.15 for eight in ten. Most bulk selenides read about 0.7, as did Ge₂Sb₂Te₅, the best-measured film, while one laboratory's films and two Te-rich glasses mostly read high. It followed the changes among bulk Ge–Ga–Se glasses, but among like tellurides it did worse than assuming none. Other temperatures are unchecked, and many such glasses soften or crystallise below 600 K.", "at_300_k_w_per_m_k": 0.139, "along_x_y_and_z_at_300_k_w_per_m_k": [0.137, 0.131, 0.148], "by_temperature_w_per_m_k": {"100 K": 0.132, "150 K": 0.136, "200 K": 0.138, "250 K": 0.138, "300 K": 0.139, "400 K": 0.139, "500 K": 0.139, "600 K": 0.139}}, "notes_on_the_results": {"remarks": ["1 of the 6 melts showed Bragg peaks at first, and ended amorphous only when cooled again, faster."]}, "run_times": ["r²SCAN+rVV10 relaxation, perturbation theory and Allen–Feldman sums in our DFT code (97 atoms): 3,013 s on 16 vCPUs (AMD EPYC)."]}